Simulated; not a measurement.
{"formula": "B2SeS2", "space_group": "I4_1md", "property": "spin–orbit splittings at the band edges", "method": {"name": "r²SCAN with spin–orbit coupling", "program": "dft", "known_error": "In our tests on 11 semiconductors with no atom heavier than tellurium, r²SCAN's split-off energies were typically 5% under the measured ones (in Carrier and Wei, arXiv:cond-mat/0403409), while its gaps are usually too narrow, and its spin splittings have had only one test against measurement (Sakano et al., arXiv:1205.3005)."}, "notes": ["The bands, and so the gap, were made self-consistent with spin–orbit coupling, with no atom moved.", "The remaining notes are on the crystal's structure and ground state.", "The gap in r²SCAN is typically 20 to 30% too narrow, by our tests."], "structure": {"cell": {"a": 6.008, "c": 8.811}, "sites": [["B", "8b", 0, 0.2235, 0], ["Se", "4a", 0, 0, 0.6168], ["S", "8b", 0, 0.2641, 0.2163]], "relaxed_in": "r²SCAN", "starting_structure": "a calculated one from the Alexandria database"}, "values": {"r²SCAN_gap_without_the_coupling_eV": 2.39, "r²SCAN_gap_with_the_coupling_eV": 2.34, "valence_top_at": "Γ", "conduction_bottom_at": "Γ", "valence_spin_splitting_meV": 0, "valence_spin_splitting_coefficient_α_eV_Å": "under 0.05", "conduction_spin_splitting_meV": 0, "conduction_spin_splitting_coefficient_α_eV_Å": 0.1}, "ground_state": {"method": "r²SCAN", "program": "dft", "energy_above_hull_meV_per_atom": 59, "magnetic_order": "none"}, "notes_on_the_results": {"notes": ["Without the coupling, neither edge is a threefold level that lies clear of the other bands, so no split-off energy is given.", "Spins at the valence edge: the band's two branches lie within 1 meV of each other. Near Γ they have no splitting that is linear in k, or one with a coefficient under 0.05 eV Å. The fit gives about 0.005, which is too small to be resolved here.", "Spins at the conduction edge: the band's two branches lie within 1 meV of each other. Near Γ they part by 2αk, with a linear coefficient α of 0.10 eV Å across [0 0 1] and next to nothing along it. The spins circle round the point at right angles to k, in Rashba's pattern. Their component along any one axis makes up at most 50% of their squared length, with each direction of k weighted by its splitting squared. Rashba's pattern makes up 100% of the spins' squared length, with the same weights."]}, "run_times": {"this_property": ["r²SCAN+SOC single point with band energies (10 atoms, 75 k-points, with a search for the band edges over many further k-points): 19 s on 16 vCPUs (AMD EPYC)."]}}